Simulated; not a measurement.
{"formula": "Cu2ZnSnSe4", "space_group": "I-4", "property": "point defect", "of": {"defect": "Mg on Cu's site", "site": ["Cu", "2c", 0, 0.5, 0.25]}, "method": {"name": "HSE06 supercell at one k-point, with the atoms relaxed from where r²SCAN left them after a search in PBEsol, and corrected for its size, with r²SCAN's changes of energy in a larger supercell of 96 atoms", "program": "VASP 6.6.1, with our DFT code for the band gap and the permittivities, and pydefect 0.10.1 for the correction", "known_error": "Twenty donors' levels were 0.13 eV from measured ones on average, but the eight deeper than 0.1 eV were 0.3 off and the worst 1.2; those tests had no larger supercell, no relaxation in the hybrid and no host whose gap r²SCAN closes."}, "notes": ["A shallow level's depth isn't the hybrid's own, since the model takes its mass and permittivity from the study in r²SCAN.", "The values leave out spin–orbit coupling.", "The remaining notes are on the crystal's structure and ground state.", "r²SCAN puts Cu's and Ag's filled d levels too high, so such a compound's gap is typically 0.6 to 1.1 eV too narrow, and can close."], "caution": "Some of these results are doubtful; see the notes after them.", "values": {"host_band_gap_eV": 0.99, "stable_charges": [1, 0], "transition_levels": [{"charges": "+1/0", "above_valence_band_eV": 0.99, "below_conduction_band_eV": 0.0, "kind": "shallow donor"}]}, "structure": {"cell": {"a": 5.699, "c": 11.383}, "sites": [["Cu", "2a", 0, 0, 0], ["Cu", "2c", 0, 0.5, 0.25], ["Zn", "2b", 0, 0, 0.5], ["Sn", "2d", 0, 0.5, 0.75], ["Se", "8g", 0.2332, 0.2591, 0.1201]], "relaxed_in": "r²SCAN", "starting_structure": "a calculated one from the Materials Project"}, "ground_state": {"method": "r²SCAN", "program": "our DFT code", "energy_above_hull_meV_per_atom": 6, "magnetic_order": "none"}, "notes_on_the_results": {"notes": ["Charges from +1 to −1 were calculated, in a supercell of 48 atoms whose images lie 10.7 Å apart. There, at one mean-value k-point, away from Γ, VASP relaxed 17 defect structures with PBEsol, and then, with r²SCAN, the best at each charge that the defect held. A relaxation stops, often at its first step in the second functional, once it is predicted to gain under 4 meV more in the first or 8 meV in the second, and that gain is counted. One that runs out of steps may have up to 50 meV left. The size correction (after Kumagai and Oba) uses a static permittivity of 13.8 to 13.9 by axis, from our DFT code's perturbation theory with r²SCAN. That functional gives this crystal a direct gap of only 0.07 eV, so the permittivity is a rough one, from a coarse k-mesh that avoids the points of high symmetry. Each of two sites of Cu had its own search through the charges. The numbers here are for the site Cu2, on which the defect costs least in r²SCAN, to within 0.05 eV, at a charge of +1.", "VASP then relaxed the perfect cell and two of the defect's structures in HSE06, on the same lattice. The perfect cell's atoms moved by up to 0.03 Å, which gained 0.13 eV, and the defect's structures were given the same moves beforehand. The valence-band top is the perfect cell's highest level, moved by r²SCAN's step from its k-point to the true top. The gap of 0.99 eV is HSE06's by our DFT code on r²SCAN's structure, plus the 0.21 eV by which relaxing widened it at the cell's k-point.", "With r²SCAN, VASP also relaxed the states that are stable or nearly so in a larger supercell, of 96 atoms whose images lie 13.4 Å apart, and corrected them likewise. That changed their energies by +0.02 eV at +1. HSE06 wasn't run in that cell, and its energies at those charges are given the same changes.", "As the Fermi level rises through the gap, the defect's charge goes from +1 to 0. (+1/0) is shallow: no deeper state of its electron was found, and a hydrogen-like model with a calculated band mass of 0.08 free-electron masses binds it by under 0.01 eV. No negative state was found to be stable in the gap.", "Counting from the valence-band top, the study from r²SCAN's energies, in HSE06's gap of 0.78 eV on r²SCAN's structure, has (+1/0) shallow, under 0.01 eV from the conduction-band bottom by a hydrogen-like model.", "At a charge of +1, it has 4 Se at 2.55 Å, where Cu had 4 Se at 2.43 Å.", "In HSE06 some of the charge is in a band at a charge of 0, so that state is left out.", "The defect's own relaxation in HSE06 gained 0.01 eV at +1.", "At a charge of −1 the extra electrons spread widely from each of the search's usual starting structures that settled in PBEsol, whose conduction band lies too low. So four distorted starting structures were relaxed again at a k-point where that band lies 0.36 eV higher. The lowest structure that kept those electrons localised was relaxed in r²SCAN at the usual k-point, but gave no such state there. A DX centre isn't ruled out.", "The levels on the other site are only for information, and are from r²SCAN's energies in the first supercell, counted from HSE06's valence-band top. On Cu1 it costs as much in mid-gap, and has (+1/0) shallow, under 0.01 eV from the conduction-band bottom by a hydrogen-like model.", "These further numbers aren't settled. A state at a charge of 0 isn't counted, since some of the charge is in a band. If it is counted, then by HSE06's own states, at +1 and 0, (+1/0) lies 0.40 eV inside the conduction band. The energy of so spread an electron depends on the cell. At its one k-point, the perfect crystal's lowest empty level lies 0.74 eV above the conduction-band bottom, and the electron gains up to 0.12 eV by exchange with itself.", "With so narrow a gap in r²SCAN the bands are far from parabolic, so the band mass is rough, and so is a shallow level's depth. Only the nearest neighbours are listed, so longer bonds may be left out. An element's sites are numbered in the order in which the structure lists them."]}, "run_times": {"this_property": ["Our DFT code, r²SCAN single point (8 atoms, 4×4×4 k-mesh): 9 s on 4 vCPUs (AMD EPYC).", "Our DFT code, HSE06 single point with band energies, 2 runs (8 atoms, 75 k-points): 54 s (bands at 1 k-point) and 71 s (bands at 3 k-points) on 16 vCPUs (AMD EPYC).", "Our DFT code, HSE06 single point (8 atoms, 75 k-points): 39 s on 16 vCPUs (AMD EPYC).", "Our DFT code, r²SCAN single point with band energies (8 atoms, 5×5×5 k-mesh, bands at 4 k-points): 10 s on 4 vCPUs (AMD EPYC).", "Our DFT code, r²SCAN DFPT permittivity and Born charges with their ground state (8 atoms, 4×4×4 k-mesh): 3.3 min on 16 vCPUs (AMD EPYC).", "Our DFT code, r²SCAN DFPT Γ-point phonons with their ground state (8 atoms, 4×4×4 k-mesh): 13 min on 16 vCPUs (AMD EPYC).", "pydefect, finite-size charge corrections, 18 runs: 2 to 5 s each on 4 vCPUs, summing to 46 s.", "Its runs, timed or not, include those on the perfect crystal, and the semilocal search for the defect's structures."]}}